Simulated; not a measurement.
{"formula": "Nb2Pd9Bi", "space_group": "P4/mmm", "property": "plasma frequency and Fermi velocity", "method": {"name": "r²SCAN", "program": "The DFT code and BoltzTraP2 26.3.1", "known_error": "In our tests on 28 metals, its plasma frequencies missed the measured ones by 13% in the median and were mostly too high, most of all in the magnets Fe and FeSn, at 1.7 and 2.6 times the measured."}, "notes": ["BoltzTraP2 interpolated the bands from 676 irreducible k-points. The sums over the Fermi surface are at 300 K, without spin–orbit coupling. The plasma frequency is Drude's, unscreened. All electrons are taken to have one mean free path λ, which isn't calculated. Correlations that make electrons heavier are left out."], "values": {"plasma_frequency_eV": 2.65, "rms_fermi_velocity_1e5_m_per_s": 2.62, "resistivity_times_mean_free_path_1e-16_ohm_m2": 22.4, "lowest_plasma_frequency_eV": 1.97, "highest_plasma_frequency_eV": 2.93, "resistivity_times_mean_free_path_along_best_axis_1e-16_ohm_m2": 18.6, "resistivity_times_mean_free_path_along_worst_axis_1e-16_ohm_m2": 37.5}, "structure": {"cell": {"a": 3.976, "c": 12.19}, "sites": [["Nb", "2g", 0, 0, 0.334], ["Pd", "1c", 0.5, 0.5, 0], ["Pd", "2e", 0, 0.5, 0.5], ["Pd", "2h", 0.5, 0.5, 0.3437], ["Pd", "4i", 0, 0.5, 0.1864], ["Bi", "1a", 0, 0, 0]], "relaxed_in": "r²SCAN", "starting_structure": "a calculated one from the Alexandria database"}, "ground_state": {"method": "r²SCAN", "program": "dft", "energy_above_hull_meV_per_atom": 54, "magnetic_order": "none"}, "notes_on_the_results": {"notes": ["The plasma frequency is 2.93 eV in the ab plane and 1.97 along c, with a root mean square of 2.65. On their own k-mesh, these sums have 0.63 states per eV and atom at the Fermi level.", "The resistivity times λ is 18.6 × 10⁻¹⁶ Ω m² in the ab plane and 37.5 along c, with a harmonic mean of 22.4."]}, "run_times": {"this_property": ["r²SCAN single point with band energies (12 atoms, 256 k-points, bands at 56 k-points): 38 s on 4 vCPUs (Intel Xeon).", "r²SCAN single point with band energies, 6 runs (12 atoms, 256 k-points): from 10 s (bands at 126 k-points) to 27 s (bands at 320 k-points) on 16 vCPUs, summing to 1.7 min.", "BoltzTraP2, band interpolation and Boltzmann transport, 4 runs (12 atoms, 7 bands): from 8 s (56 irreducible k-points) to 14 s (676 irreducible k-points) on 4 vCPUs (AMD EPYC), summing to 42 s.", "Together these used 33 vCPU-minutes."]}}